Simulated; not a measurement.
{"formula": "TeS7Cl2", "space_group": "Pnma", "property": "relaxed structure and formation energy", "method": {"name": "r²SCAN+rVV10", "program": "dft", "known_error": "On crystals of molecules or chains in our tests, it missed measured formation enthalpies by 0.07 eV per atom and volumes by 3% on average. Its competing phases and elements may have used any of our builds. Put on one zero, their energies agreed within 0.13 meV per atom in nine of ten, but about one magnetic run in fifty ended in another state."}, "notes": ["A learned potential took the relaxation's first steps, and DFT finished it. No distortion of lower symmetry was looked for, except any that an order of spins or orbitals brings, so the crystal may be unstable against one.", "The values with spin–orbit coupling rest on a further run, with no atom moved. All the others leave it out.", "The hull is built from a list of measured and predicted phases of these elements, in the same method. Most of those were relaxed by a learned potential and then loosely by DFT, which in a few left the potential's cell as it was.", "The cohesive energy is relative to free atoms, and not to free molecules.", "A label such as S1 counts that element's sites, in the structure's order.", "The relaxed crystal is itself among the listed phases, one from the Materials Project.", "In a crystal of molecules, the gap in r²SCAN+rVV10 was typically 35 to 45% narrower than by G₀W₀ in our tests."], "caution": "Some of these results are doubtful; see the notes after them.", "values": {"formation_energy_eV_per_atom": -0.213, "energy_above_hull_meV_per_atom": 0, "cohesive_energy_eV_per_atom": 2.88, "band_gap_eV": 2.34, "gap_is_direct": false, "least_direct_gap_eV": 2.36, "density_g_per_cm3": 2.67, "volume_Å3_per_atom": 26.31, "magnetic_order": "none", "formation_energy_with_spin_orbit_eV_per_atom": -0.21, "band_gap_with_spin_orbit_eV": 2.28, "least_direct_gap_with_spin_orbit_eV": 2.3, "dimensions_of_bonding": 0, "is_polar": false, "nearest_neighbours_Å": {"S–S": 2.01, "Te–Cl": 2.42}, "neighbours": {"Te": "2 Cl at 2.42 and 2.54 Å and 2 S at 2.49 Å", "S1, S2 and S4": "2 S at 2.01 to 2.08 Å (106 to 110° apart)", "S3": "1 S at 2.01 Å and 1 Te at 2.49 Å (S–S–Te 111°)", "Cl1 and Cl2": "1 Te at 2.42 to 2.54 Å"}, "lowest_mixture_of_other_formulas": [{"formula": "S", "share_of_atoms": 0.7}, {"formula": "TeCl4", "space_group": "C2/c", "share_of_atoms": 0.2, "formation_energy_eV_per_atom": -0.803, "structure_is_from": "the Materials Project"}, {"formula": "Te3Cl2", "space_group": "P2_1/c", "share_of_atoms": 0.1, "formation_energy_eV_per_atom": -0.421, "structure_is_from": "the Materials Project"}], "energy_above_that_mixture_meV_per_atom": -10}, "measured": ["Measured: volume 26.49 Å³/atom (diffraction)."], "structure": {"cell": {"a": 8.918, "b": 8.81, "c": 13.397}, "sites": [["Te", "4c", 0.1759, 0.25, 0.0961], ["S", "4c", 0.2459, 0.25, 0.7322], ["S", "8d", 0.1399, 0.564, 0.2845], ["S", "8d", 0.1757, 0.534, 0.5289], ["S", "8d", 0.2379, 0.5375, 0.8986], ["Cl", "4c", 0.0051, 0.25, 0.9555], ["Cl", "4c", 0.4051, 0.25, 0.2092]], "relaxed_in": "r²SCAN+rVV10", "before_relaxation": {"source": "a calculated one from the Materials Project", "space_group": "Pnma", "cell": {"a": 9.298, "b": 9.021, "c": 13.548}, "sites": [["Te", "4c", 0.1831, 0.25, 0.0983], ["S", "4c", 0.2566, 0.25, 0.7362], ["S", "8d", 0.1381, 0.5678, 0.2897], ["S", "8d", 0.1767, 0.5378, 0.5308], ["S", "8d", 0.242, 0.5291, 0.9015], ["Cl", "4c", 0.0145, 0.25, 0.9615], ["Cl", "4c", 0.4, 0.25, 0.2119]]}}, "notes_on_the_results": {"notes": ["The strongest bonds, judged by their lengths, form separate TeS₇Cl₂ groups, and the shortest contact between those is S–S at 3.28 Å.", "The formation energy is relative to trigonal Te, orthorhombic S₈ and Cl₂ molecules.", "Learned potentials relaxed some other structures of this formula and put them higher, and DFT didn't calculate them, so one may still be lower.", "No moments survive from a start with parallel spins.", "The band gap is indirect, from Γ to a point near k = (0, 0, 0.28). At their nearest, the two edges' k-points lie 0.13 Å⁻¹ apart. The least direct gap lies at a point near k = (0, 0, 0.21). Here k is in the reciprocal axes of the conventional cell."]}, "run_times": {"relaxation_and_ground_state": ["The learned potential PET-MAD, first guess at the structure, which DFT may not use (40 atoms): 16 s on 4 vCPUs (AMD EPYC).", "r²SCAN+rVV10 single point (40 atoms, 8 k-points, spin-polarised): 11 s on 16 vCPUs (AMD EPYC).", "r²SCAN+rVV10 single point (40 atoms, 8 k-points): 34 s on 4 vCPUs (Intel Xeon).", "r²SCAN+rVV10 relaxation, 2 runs (40 atoms): 16 s (36 k-points, 2 steps) and 26 s (8 k-points, 10 steps) on 16 vCPUs (AMD EPYC).", "r²SCAN+rVV10 single point with band energies, 2 runs (40 atoms, 8 k-points): 18 s (bands at 30 k-points) and 31 s (bands at 74 k-points) on 16 vCPUs (AMD EPYC).", "r²SCAN+rVV10+SOC single point with band energies (40 atoms, 8 k-points, bands at 17 k-points): 29 s on 16 vCPUs (AMD EPYC).", "Together these used 38 vCPU-minutes."]}}